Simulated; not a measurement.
{"formula": "YCo(CN)6", "space_group": "P6_3/mmc", "property": "surface energy and band edges", "of": {"face": "(1 1 -2 0)", "termination": "2 C, with 2 N at 0.81 Å and YCoC2N2 at 2.39 Å beneath it as cut"}, "method": {"name": "r²SCAN on a slab, with HSE06 for the band edges that are marked so", "program": "dft", "known_error": "In our tests on ten faces, ionisation energies were on average 0.4 eV off in HSE06 and 0.8 in r²SCAN, and up to 1.1 and 1.7 too low (MgO), and seven faces' affinities 0.3 and 0.4 eV off on average, and up to 0.9 and 1.2; the surface energy is untested."}, "notes": ["The slab has no spin, so any moment that Co would take up at the face is left out.", "The band edges given are the crystal's own.", "The surface stress is rough: in our test on one face of a metal, it went from 0.8 to 1.9 N/m with the mesh and the thickness.", "The cut isn't flat, but goes round some atoms.", "The cut breaks 4.8 Co–C (1.87 Å) bonds per nm², for the two new faces together.", "The slab is bare and stoichiometric. A learned potential (PET-OMat) chose its cut and starting positions, from which r²SCAN relaxed it, with its middle held. A reconstruction may have been missed.", "The remaining notes are on the crystal's structure and ground state.", "The gap in r²SCAN is typically 20 to 30% too narrow, by our tests.", "r²SCAN puts the magnetic metals Cr, Fe and Co too low in energy beside many of their compounds, so this crystal's energy above the hull may be too high."], "caution": "Some of these results are doubtful; see the notes after them.", "values": {"surface_energy_J_per_m2": 0.79, "ionisation_energy_eV": 6.66, "electron_affinity_eV": 1.94, "ionisation_energy_hse06_eV": 7.59, "electron_affinity_hse06_eV": 1.49, "work_function_eV": 4.26, "gap_at_face_eV": 0.0, "tensile_surface_stress_averaged_over_directions_N_per_m": 0.2, "outer_atoms_move_out_from_slab_middle_A": {"C": -1.1}}, "structure": {"cell": {"a": 7.413, "c": 13.001}, "sites": [["Y", "2c", "1/3", "2/3", 0.25], ["Co", "2a", 0, 0, 0], ["C", "12k", 0.1183, 0.2366, 0.0833], ["N", "12k", 0.191, 0.382, 0.136]], "relaxed_in": "r²SCAN", "starting_structure": "a calculated one from the Materials Cloud three-dimensional crystals database, as copied in the data set Massive Atomic Diversity", "slab": {"atoms": 140, "thickness_A": 18.5, "surface_cell": {"a": 12.84, "b": 13.0, "gamma": 90.0}}}, "ground_state": {"method": "r²SCAN", "program": "dft", "energy_above_hull_meV_per_atom": 235, "magnetic_order": "none"}, "notes_on_the_results": {"notes": ["Relaxing moves C atoms by up to 1.3 Å, so the values are of a face that has rearranged, and may no longer end as it was cut.", "The face has states of its own at the Fermi level. Moments or a larger reconstruction could open a gap and lower the energy.", "The band edges in HSE06 rest on its gap for the crystal, of 6.09 eV. If this gap lies between the filled and the empty d levels of Co, HSE06 may overstate it, since in pyrite it sets such levels over 1 eV farther apart than GW does (Zhang and Jiang, 2021, Front. Chem. 9, 747972).", "HSE06 was run on a mesh that is coarse for a slab with no gap, so its band edges are less sure."]}, "run_times": {"this_property": ["The learned potential PET-OMat, first guess at the structure, which DFT may not use (28 atoms): 8 s on 4 vCPUs (Intel Xeon).", "The learned potential PET-OMat, screening and relaxations of candidate slabs, 4 runs: from 3.8 min (at most 128 atoms, 1 face) to 13 min (at most 128 atoms, 11 faces) on 16 vCPUs (AMD EPYC), summing to 28 min.", "r²SCAN relaxation in a fixed cell, 2 runs (84 atoms, cell with vacuum): 6 s (4 k-points, 8 steps) and 6 s (9 k-points, 7 steps) on one H100 GPU.", "r²SCAN relaxation in a fixed cell, 4 runs (cell with vacuum): from 41 s (84 atoms, 6 k-points, 7 steps) to 2.4 min (112 atoms, 6 k-points, 8 steps) on 16 vCPUs (AMD EPYC), summing to 6.1 min.", "r²SCAN relaxation in a fixed cell (56 atoms, 6 k-points, cell with vacuum, 6 steps): 56 s on 4 vCPUs (Intel Xeon 6975P-C).", "r²SCAN single point (84 atoms, 25 k-points, cell with vacuum): 5 s on one H100 GPU.", "r²SCAN single point, 4 runs: from 15 s (28 atoms, 24 k-points) to 1.8 min (28 atoms, 450 k-points) on 4 vCPUs, summing to 3.8 min.", "r²SCAN single point, 7 runs: from 19 s (56 atoms, 36 k-points) to 2.1 min (112 atoms, 12 k-points, cell with vacuum) on 16 vCPUs, summing to 6.7 min.", "r²SCAN single point with band energies, 3 runs (cell with vacuum): from 56 s (84 atoms, 6 k-points, bands at 14 k-points) to 3.8 min (112 atoms, 12 k-points, bands at 17 k-points) on 16 vCPUs (AMD EPYC), summing to 8.2 min.", "r²SCAN single point with band energies (28 atoms, 18 k-points, bands at 1 k-point): 14 s on 4 vCPUs (AMD EPYC).", "HSE06 single point with band energies (28 atoms, 18 k-points, bands at 1 k-point): 17 s on 16 vCPUs (AMD EPYC 9R45).", "HSE06 single point, 3 runs (cell with vacuum): from 39 s (56 atoms, 2 k-points) to 8.4 min (84 atoms, 4 k-points) on 16 vCPUs (AMD EPYC), summing to 12 min.", "Together these used 17 vCPU-hours and 16 s of an H100.", "These runs were for 3 cuts of its faces together."]}}